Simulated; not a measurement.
{"formula": "Fr2NiF4", "space_group": "I4/mmm", "property": "magnetic ordering temperature, exchange couplings and magnons", "method": {"name": "r²SCAN+U (U = 2.4 eV on Ni) fit to collinear orders' energies, with a classical Monte Carlo", "program": "The DFT code and UppASD 6.0.2", "known_error": "On oxides and fluorides with a U it was mostly too low, and came within a quarter of the measured ordering temperature for 7 of 9 in our first test but only 1 of 11 in a second, where it gave 0.1 to 2 times the measured one, and it was far too high for a ferromagnetic iodide."}, "notes": ["The couplings are from the energies of collinear orders, with the relaxed crystal held. 14 runs were made, in cells of up to 28 atoms. The k-meshes have 16 to 36 points.", "The Curie–Weiss temperature is much rougher than an ordering temperature, and can have the wrong sign where couplings compete.", "A coupling's neighbours are the number of such pairs that an atom of its first site has, on average.", "With the same couplings, quantum spins S would have mean-field and Curie–Weiss temperatures (S + 1)/S times as large as these classical ones.", "With a U the couplings and magnons may still be too strong. Classical spins order too low, which can hide that in the temperature.", "The values leave out spin–orbit coupling.", "The remaining notes are on the crystal's structure and ground state.", "Nearly all the compounds of Fr from which the hull is built are copies of like elements' compounds, so a missing competing phase is likelier than usual.", "In our tests on five chlorides and bromides, the gap in r²SCAN with a U was up to 1.5 eV too narrow. We have tested no fluoride, whose gap may be several eV too narrow.", "r²SCAN+U can choose the wrong magnetic order, or give one to a crystal that really has none."], "caution": "Some of these results are doubtful; see the notes after them.", "values": {"neel_temperature_K": 54, "mean_field_temperature_K": 133, "curie_weiss_temperature_K": -136, "model_keeps_the_order": true, "magnon_bandwidth_meV": 34, "fastest_magnon_speed_km_per_s": 16, "mean_spins_with_what_they_induce_μB": {"Ni": 2.0}, "chief_couplings": [{"pair": "Ni–Ni", "distance_Å": 4.26, "neighbours": 4, "spins": "opposed", "J_meV": -8.7}, {"pair": "Ni–Ni", "distance_Å": 6.02, "neighbours": 4, "spins": "parallel", "J_meV": -0.07}, {"pair": "Ni–Ni", "distance_Å": 8.15, "neighbours": 8, "spins": "half opposed", "J_meV": 0.0}, {"pair": "Ni–Ni", "distance_Å": 8.51, "neighbours": 4, "spins": "parallel", "J_meV": -0.03}]}, "structure": {"cell": {"a": 4.257, "c": 15.151}, "sites": [["Fr", "4e", 0, 0, 0.3519], ["Ni", "2a", 0, 0, 0], ["F", "4c", 0, 0.5, 0], ["F", "4e", 0, 0, 0.1298]], "relaxed_in": "r²SCAN+U (U = 2.4 eV on Ni)", "starting_structure": "a guess, made by putting other elements into another crystal's structure, with its cell estimated from like compounds, by learned potentials and a fit to DFT's volumes"}, "ground_state": {"method": "r²SCAN+U", "program": "dft", "energy_above_hull_meV_per_atom": 9, "magnetic_order": "antiferromagnetic"}, "notes_on_the_results": {"notes": ["They are fitted to E = −Σ J e·e over pairs of unit vectors, so a positive J favours parallel spins. There are 4 couplings, out to 8.5 Å, which take in those of longer bonds. The fit misses the energies by 0.00 meV per spin, where those energies span 35 meV per spin.", "All of one atom's couplings add up to: Ni +34.5 meV. In such a sum each counts as positive where it favours this order. In the model, parallel spins lie 35 meV per spin above this order, with the structure held.", "In the model this order is stable against every small turn, so no spiral, canting or other order lies lower.", "In one direction its order has next to no stiffness, since its layers or chains are hardly coupled or since couplings cancel, and a lone layer or chain of such spins never quite orders. So the Monte Carlo's figure is only an estimate: the temperature at which the order spreads across the finite sample that was simulated, or across one of its layers. Whether and where the real crystal orders would depend on its anisotropy and on quantum fluctuations, which are left out.", "The magnons are from linear spin-wave theory without anisotropy. The long waves' speed in the slowest direction couldn't be settled."]}, "run_times": {"this_property": ["r²SCAN+U single point, 10 runs (spin-polarised): from 37 s (14 atoms, 32 k-points) to 2.8 min (28 atoms, 24 k-points) on 4 vCPUs (Intel Xeon), summing to 14 min.", "r²SCAN+U single point, 4 runs (28 atoms, spin-polarised): from 19 s to 82 s (both of those: 24 k-points) on 16 vCPUs, summing to 2.6 min.", "UppASD, classical Heisenberg Monte Carlo temperature scan with the model's ground state and spin waves (2 spins and 20 couplings per cell, supercells of some thousands of spins): 35 s on 16 vCPUs (Intel Xeon).", "Together these used 1.8 vCPU-hours."]}}